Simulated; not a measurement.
{"material": "amorphous Co₈₉Ta₁₁", "nominal_atomic_percent": {"Co": 89.0, "Ta": 11.0}, "how_its_cells_were_made": "The learned potential PET-OMat-S 1.0 cooled 4 melts of about 100 atoms (starting temperature 1900 to 2000 K) at 44 to 140 K/ps, with its pressure corrected to DFT's, to 45% of their starting temperature, and then to 300 K in a few ps. VASP, in r²SCAN at one k-point, with collinear spin from a ferromagnetic start, then relaxed each glass's atoms and volume at 0 K. So fast a quench leaves more disorder than a real glass has, and the composition may really crystallise or unmix.", "cell": "Number 3 of 3. One cell's values scatter about the glass's.", "atoms_in_the_cell": {"Co": 89, "Ta": 11}, "structure": {"method": "A learned potential's quench, relaxed in r²SCAN by VASP.", "cubic_cell_side_angstrom": 10.525, "positions_angstrom": {"Co": [[0.51, 8.86, 5.9], [9.79, 7.74, 1.17], [9.4, 0.33, 6.71], [1.44, 1.33, 9.64], [10.11, 0.56, 4.6], [7.12, 10.29, 6.3], [6.65, 5.44, 5.91], [1.86, 7.87, 1.97], [7.6, 10.07, 1.41], [3.13, 5.55, 7.01], [5.84, 8.32, 1.57], [1.35, 7.75, 10.25], [3.77, 7.89, 0.36], [2.18, 5.99, 3.38], [4.36, 4.58, 9.96], [9.8, 9.6, 10.15], [3.62, 1.73, 6.01], [1.17, 6.81, 7.89], [9.47, 2.91, 7.28], [2.73, 9.97, 10.3], [5.56, 7.05, 9.64], [5.32, 5.08, 7.94], [7.59, 0.33, 9.54], [9.3, 5.21, 0.22], [3.84, 1.74, 9.9], [5.46, 0.44, 2.47], [1.14, 5.36, 9.73], [1.85, 1.63, 4.28], [6.32, 9.04, 8.06], [10.35, 2.95, 4.71], [9.81, 7.28, 9.2], [6.37, 2.53, 3.12], [9.81, 1.1, 8.84], [5.09, 7.23, 7.27], [2.44, 3.53, 0.22], [8.78, 8.86, 7.65], [4.64, 9.53, 6.16], [2.29, 10.23, 5.89], [4.84, 3.01, 1.31], [9.43, 5.16, 8.38], [0.06, 5.2, 4.27], [4.0, 8.86, 8.65], [7.8, 8.22, 3.0], [8.35, 6.62, 4.75], [9.54, 9.91, 2.65], [1.52, 6.58, 5.54], [7.45, 4.05, 7.67], [7.34, 4.1, 1.47], [9.38, 1.1, 0.68], [4.11, 7.15, 2.63], [7.46, 0.03, 3.86], [1.41, 10.0, 3.48], [3.08, 0.43, 8.05], [2.87, 5.75, 0.99], [0.77, 4.6, 6.86], [6.67, 8.0, 5.64], [3.24, 6.56, 9.05], [0.24, 3.05, 0.62], [5.63, 1.09, 5.01], [0.58, 3.33, 8.87], [5.43, 3.94, 4.7], [8.98, 4.74, 5.98], [8.91, 5.98, 2.6], [4.03, 2.36, 3.54], [9.79, 6.92, 6.54], [2.84, 8.06, 6.81], [7.57, 1.64, 7.71], [7.5, 6.7, 7.82], [7.07, 1.76, 0.99], [8.81, 9.01, 5.12], [3.69, 0.1, 4.1], [5.41, 8.89, 3.86], [0.9, 9.9, 1.2], [2.75, 8.33, 4.33], [3.59, 9.44, 2.14], [7.84, 4.33, 3.88], [5.33, 5.67, 1.17], [0.61, 5.69, 1.61], [4.13, 4.69, 2.94], [8.59, 1.84, 2.88], [1.72, 3.66, 2.63], [7.11, 5.19, 9.72], [0.34, 1.54, 2.49], [6.35, 6.22, 3.34], [5.55, 2.98, 6.79], [8.65, 3.03, 9.79], [9.74, 3.82, 2.44], [7.43, 6.57, 1.09], [5.35, 0.74, 7.86]], "Ta": [[6.05, 2.73, 9.47], [7.66, 8.36, 10.05], [3.18, 3.24, 8.04], [1.07, 1.73, 6.76], [0.99, 9.49, 8.31], [4.35, 6.44, 5.04], [0.02, 7.71, 3.67], [2.56, 3.95, 5.11], [5.26, 10.32, 10.5], [2.74, 1.33, 1.63], [7.86, 2.31, 5.35]]}}, "density": {"method": "The volume that VASP's r²SCAN gave after the learned potential's quench.", "known_error": "Against 31 measured amorphous metals it was 3% high on average, and its root-mean-square error in a change was 9%.", "g_per_cm3": 10.3}}